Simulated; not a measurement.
{"series": "the reactions of one O vacancy (at O204, a vacancy of O) in a stack of amorphous HfO₂ on amorphous InGaZnO₄, by the reagent", "what_changes": "the reagent", "about": "These values are gathered from the members' own records, and the series may have further members that aren't given here. A pair of members is compared in the methods that have both. The methods disagree on it if two put it in opposite orders, each by more than any stated margin, and it's otherwise too close to tell if one is within that margin. Signs are counted likewise. A percentage is null where the mean size is within the margin. Agreement between methods doesn't show that they're right.", "quantities": [{"quantity": "the barrier from the start, in eV", "methods_and_checks": ["Plane-wave PAW DFT, with waves that fade out about a cutoff of 510 eV and end at 561, the one k-point (¼, ¼, ¼) and 0.01 eV of Gaussian smearing. A learned potential proposed each route, and r²SCAN and HSE06 each relaxed its ends and its elastic band, unless a member's note says otherwise. The other hybrids are single points on HSE06's path, and the other functionals on r²SCAN's. Each member has its own lowest route, so the partner atoms can differ, as well as what the series changes. A route has a start and an end. Each is this route's own local minimum, with the reactants or the products side by side, and their lowest form can lie well under it. Against 10 measured activation energies of H₂'s reaction with dangling bonds and of the H's loss, with zero-point terms, HSE06 was 0.35 eV off on average (16% of their size). That missed our marks, but beat predicting no change between like cases. The others' mean misses were: HISS 0.36 eV (17%), r²SCAN 0.39 eV (18%). At the Si and Ge of a channel, its barriers counted from H₂ in the gas were on average 0.33 eV too low (21%), and its energies to free an H atom 0.48 eV too high (18%). Some of the measured barriers count from H₂ dissolved in the oxide, which could move that first error by 0.1 eV (6%) either way. Those are all in Si, SiGe, SiC or SiO₂, and no other material's, passivant's or step's energy was checked."], "members": [{"member": "H that leaves", "note": "The step is H in the O vacancy → the vacancy + H on a nearby anion, in a cell of charge +1.", "HSE06": 1.93, "HISS": 2.09, "r²SCAN": 1.93}, {"member": "a proton that strips its H", "note": "The step is H in the O vacancy + H on a nearby anion → the vacancy + H₂, in a cell of charge +2. In r²SCAN another route's start, with the reactants placed otherwise, lies 0.43 eV under this one's, so the barrier from there is that much higher.", "HSE06": 0.46, "HISS": 0.51, "r²SCAN": 0.36}], "agreement": {"margin": 0.05, "all methods": {"on_each_member's_sign": {"agree": 2, "disagree": 0}, "on_each_pair's_order": {"agree": 1, "disagree": 0}}, "HISS against HSE06": {"on_each_member's_sign": {"agree": 2, "disagree": 0}, "on_each_pair's_order": {"agree": 1, "disagree": 0}, "mean_difference": 0.105, "mean_absolute_difference_as_percent_of_the_mean_size": 8.8, "mean_absolute_difference_in_changes_between_members_as_percent_of_their_mean_size": 7.5}, "r²SCAN against HSE06": {"on_each_member's_sign": {"agree": 2, "disagree": 0}, "on_each_pair's_order": {"agree": 1, "disagree": 0}, "mean_difference": -0.05, "mean_absolute_difference_as_percent_of_the_mean_size": 4.2, "mean_absolute_difference_in_changes_between_members_as_percent_of_their_mean_size": 6.8}}}, {"quantity": "the reverse barrier, in eV", "methods_and_checks": [{"for": ["H that leaves", "a proton that strips its H"], "about": "Plane-wave PAW DFT, with waves that fade out about a cutoff of 510 eV and end at 561, the one k-point (¼, ¼, ¼) and 0.01 eV of Gaussian smearing. A learned potential proposed each route, and r²SCAN and HSE06 each relaxed its ends and its elastic band, unless a member's note says otherwise. The other hybrids are single points on HSE06's path, and the other functionals on r²SCAN's. Each member has its own lowest route, so the partner atoms can differ, as well as what the series changes. A route has a start and an end. Each is this route's own local minimum, with the reactants or the products side by side, and their lowest form can lie well under it. Against 10 measured activation energies of H₂'s reaction with dangling bonds and of the H's loss, with zero-point terms, HSE06 was 0.35 eV off on average (16% of their size). That missed our marks, but beat predicting no change between like cases. The others' mean misses were: HISS 0.36 eV (17%), r²SCAN 0.39 eV (18%). At the Si and Ge of a channel, its barriers counted from H₂ in the gas were on average 0.33 eV too low (21%), and its energies to free an H atom 0.48 eV too high (18%). Some of the measured barriers count from H₂ dissolved in the oxide, which could move that first error by 0.1 eV (6%) either way. Those are all in Si, SiGe, SiC or SiO₂, and no other material's, passivant's or step's energy was checked."}, {"for": ["H₂"], "about": "Plane-wave PAW DFT, with waves that fade out about a cutoff of 510 eV and end at 561, the one k-point (¼, ¼, ¼) and 0.01 eV of Gaussian smearing. A learned potential proposed each route, and r²SCAN and HSE06 each relaxed its ends and its elastic band, unless a member's note says otherwise. The other hybrids are single points on HSE06's path, and the other functionals on r²SCAN's. Each member has its own lowest route, so the partner atoms can differ, as well as what the series changes. A route has a start and an end. Each is this route's own local minimum, with the reactants or the products side by side, and their lowest form can lie well under it. A site alone was relaxed once from the clean stack's structure, with no search for lower forms. Against 10 measured activation energies of H₂'s reaction with dangling bonds and of the H's loss, with zero-point terms, HSE06 was 0.35 eV off on average (16% of their size). That missed our marks, but beat predicting no change between like cases. The others' mean misses were: HISS 0.36 eV (17%), r²SCAN 0.39 eV (18%). At the Si and Ge of a channel, its barriers counted from H₂ in the gas were on average 0.33 eV too low (21%), and its energies to free an H atom 0.48 eV too high (18%). Some of the measured barriers count from H₂ dissolved in the oxide, which could move that first error by 0.1 eV (6%) either way. Those are all in Si, SiGe, SiC or SiO₂, and no other material's, passivant's or step's energy was checked."}], "members": [{"member": "H that leaves", "note": "The step is H in the O vacancy → the vacancy + H on a nearby anion, in a cell of charge +1.", "HSE06": 0.51, "HISS": 0.56, "r²SCAN": 0.43}, {"member": "H₂", "note": "The step is the O vacancy + H₂ → 2 H on its cations.", "HSE06": 1.23, "HISS": 1.62, "r²SCAN": 0.97, "r²SCAN+rVV10": 0.94, "RPBE": 0.72}, {"member": "a proton that strips its H", "note": "The step is H in the O vacancy + H on a nearby anion → the vacancy + H₂, in a cell of charge +2. In r²SCAN another route's start, with the reactants placed otherwise, lies 0.43 eV under this one's, so the barrier from there is that much higher.", "HSE06": 0.31, "HISS": 0.38, "r²SCAN": 0.32}], "agreement": {"margin": 0.05, "all methods": {"on_each_member's_sign": {"agree": 3, "disagree": 0}, "on_each_pair's_order": {"agree": 3, "disagree": 0}}, "HISS against HSE06": {"on_each_member's_sign": {"agree": 3, "disagree": 0}, "on_each_pair's_order": {"agree": 3, "disagree": 0}, "mean_difference": 0.17, "mean_absolute_difference_as_percent_of_the_mean_size": 24.9, "mean_absolute_difference_in_changes_between_members_as_percent_of_their_mean_size": 37.0}, "r²SCAN against HSE06": {"on_each_member's_sign": {"agree": 3, "disagree": 0}, "on_each_pair's_order": {"agree": 3, "disagree": 0}, "mean_difference": -0.11, "mean_absolute_difference_as_percent_of_the_mean_size": 17.1, "mean_absolute_difference_in_changes_between_members_as_percent_of_their_mean_size": 29.3}}}, {"quantity": "the reaction energy, in eV", "methods_and_checks": ["Plane-wave PAW DFT, with waves that fade out about a cutoff of 510 eV and end at 561, the one k-point (¼, ¼, ¼) and 0.01 eV of Gaussian smearing. A learned potential proposed each route, and r²SCAN and HSE06 each relaxed its ends and its elastic band, unless a member's note says otherwise. The other hybrids are single points on HSE06's path, and the other functionals on r²SCAN's. Each member has its own lowest route, so the partner atoms can differ, as well as what the series changes. A route has a start and an end. Each is this route's own local minimum, with the reactants or the products side by side, and their lowest form can lie well under it. Against 10 measured activation energies of H₂'s reaction with dangling bonds and of the H's loss, with zero-point terms, HSE06 was 0.35 eV off on average (16% of their size). That missed our marks, but beat predicting no change between like cases. The others' mean misses were: HISS 0.36 eV (17%), r²SCAN 0.39 eV (18%). At the Si and Ge of a channel, its barriers counted from H₂ in the gas were on average 0.33 eV too low (21%), and its energies to free an H atom 0.48 eV too high (18%). Some of the measured barriers count from H₂ dissolved in the oxide, which could move that first error by 0.1 eV (6%) either way. Those are all in Si, SiGe, SiC or SiO₂, and no other material's, passivant's or step's energy was checked."], "members": [{"member": "H that leaves", "note": "The step is H in the O vacancy → the vacancy + H on a nearby anion, in a cell of charge +1.", "HSE06": 1.42, "HISS": 1.52, "r²SCAN": 1.5}, {"member": "a proton that strips its H", "note": "The step is H in the O vacancy + H on a nearby anion → the vacancy + H₂, in a cell of charge +2. In r²SCAN another route's start, with the reactants placed otherwise, lies 0.43 eV under this one's, so the barrier from there is that much higher.", "HSE06": 0.14, "HISS": 0.13, "r²SCAN": 0.04}], "agreement": {"margin": 0.05, "all methods": {"on_each_member's_sign": {"agree": 1, "disagree": 0, "too_close_to_tell": 1}, "on_each_pair's_order": {"agree": 1, "disagree": 0}}, "HISS against HSE06": {"on_each_member's_sign": {"agree": 2, "disagree": 0}, "on_each_pair's_order": {"agree": 1, "disagree": 0}, "mean_difference": 0.045, "mean_absolute_difference_as_percent_of_the_mean_size": 7.1, "mean_absolute_difference_in_changes_between_members_as_percent_of_their_mean_size": 8.6}, "r²SCAN against HSE06": {"on_each_member's_sign": {"agree": 1, "disagree": 0, "too_close_to_tell": 1}, "on_each_pair's_order": {"agree": 1, "disagree": 0}, "mean_difference": -0.01, "mean_absolute_difference_as_percent_of_the_mean_size": 11.5, "mean_absolute_difference_in_changes_between_members_as_percent_of_their_mean_size": 14.1}}}]}